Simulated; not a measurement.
{"formula": "C36H36Fe2O2S2Sn", "space_group": "P1", "property": "Mössbauer parameters", "of": {"nucleus": "119Sn"}, "method": {"name": "r²SCAN+rVV10", "program": "dft", "known_error": "In our tests its isomer shifts missed 27 measured ones by 0.12 mm/s on average, and its splittings were typically a quarter off, and too large for tin(II)."}, "notes": ["The parameters are for atoms at rest. Velocities are for the γ ray of 23.87 keV. The splitting has the sign of eQVzz, for the excited level's tabulated quadrupole moment Q of −132 mb (Stone, IAEA, INDC(NDS)-0833, 2021).", "The isomer shift is against CaSnO₃ or SnO₂, from the density at the nucleus by a straight line that is fitted to the measured shifts of 27 sites. How well it ranks similar crystals hasn't been tested.", "Spin–orbit coupling is left out, which can move the gradients at and beside Sn. In our tests it moved some heavy elements' by next to nothing, and Bi's in Bi₂Se₃ by over half.", "Where the asymmetry is near 1, the signs and Vzz's axis say little.", "The remaining notes are on the crystal's structure and ground state.", "In a crystal of molecules, the gap in r²SCAN+rVV10 was typically 35 to 45% narrower than by G₀W₀ in our tests."], "structure": {"cell": {"a": 7.497, "b": 10.729, "c": 10.691, "alpha": 64.36, "beta": 83.87, "gamma": 76.55}, "sites": [["Fe", "1a", -0.007, 0.0041, -0.0013], ["Fe", "1a", 0.3901, 0.1693, 0.3728], ["Sn", "1a", 0.1798, 0.2353, 0.681], ["H", "1a", 0.009, 0.1982, 0.4086], ["H", "1a", 0.1229, 0.5743, 0.8835], ["H", "1a", 0.1021, 0.7131, 0.0744], ["H", "1a", 0.1437, 0.378, 0.1713], ["H", "1a", 0.1693, 0.4653, 0.731], ["H", "1a", 0.188, 0.3123, 0.8911], ["H", "1a", 0.2218, 0.9374, 0.4774], ["H", "1a", 0.2555, 0.8307, 0.204], ["H", "1a", 0.3207, 0.0775, 0.0141], ["H", "1a", 0.3294, 0.593, 0.5651], ["H", "1a", 0.3846, 0.3483, 0.7836], ["H", "1a", 0.4365, 0.2253, 0.092], ["H", "1a", 0.4469, 0.5155, 0.9027], ["H", "1a", 0.4266, 0.5202, 0.0661], ["H", "1a", 0.4812, 0.9548, 0.2812], ["H", "1a", 0.462, 0.7803, 0.8978], ["H", "1a", 0.5061, 0.9735, 0.6335], ["H", "1a", 0.5496, 0.6917, 0.633], ["H", "1a", 0.5905, 0.3848, 0.0399], ["H", "1a", 0.6835, 0.3072, 0.2642], ["H", "1a", 0.6824, 0.5761, 0.2265], ["H", "1a", 0.6772, 0.1223, 0.8299], ["H", "1a", 0.6746, 0.892, 0.0743], ["H", "1a", 0.6863, 0.9352, 0.8028], ["H", "1a", 0.7562, 0.0278, 0.4254], ["H", "1a", 0.8249, 0.8024, 0.5682], ["H", "1a", 0.8151, 0.3552, 0.6451], ["H", "1a", 0.8451, 0.2966, 0.8701], ["H", "1a", 0.8409, 0.9279, 0.2636], ["H", "1a", 0.8589, 0.1988, 0.6173], ["H", "1a", 0.8988, 0.4173, 0.9866], ["H", "1a", 0.905, 0.6708, 0.2975], ["H", "1a", 0.9159, 0.3583, 0.4876], ["H", "1a", 0.9685, 0.6365, 0.6065], ["H", "1a", 0.9507, 0.1749, 0.1389], ["H", "1a", 0.9864, 0.7736, 0.443], ["C", "1a", 0.1236, 0.1701, 0.3491], ["C", "1a", 0.1329, 0.9083, 0.8826], ["C", "1a", 0.1475, 0.8121, 0.0269], ["C", "1a", 0.1951, 0.2652, 0.2234], ["C", "1a", 0.2056, 0.0302, 0.8584], ["C", "1a", 0.237, 0.355, 0.784], ["C", "1a", 0.2338, 0.0318, 0.3846], ["C", "1a", 0.2304, 0.8732, 0.094], ["C", "1a", 0.2654, 0.0051, 0.9918], ["C", "1a", 0.3497, 0.1849, 0.1814], ["C", "1a", 0.3731, 0.0411, 0.2812], ["C", "1a", 0.3998, 0.2074, 0.5436], ["C", "1a", 0.4573, 0.6076, 0.5088], ["C", "1a", 0.4593, 0.3146, 0.4201], ["C", "1a", 0.4984, 0.5712, 0.3977], ["C", "1a", 0.5204, 0.0771, 0.5566], ["C", "1a", 0.5252, 0.4964, 0.9923], ["C", "1a", 0.5821, 0.6632, 0.546], ["C", "1a", 0.6116, 0.2528, 0.3584], ["C", "1a", 0.6067, 0.7346, 0.8977], ["C", "1a", 0.6506, 0.1049, 0.4451], ["C", "1a", 0.6554, 0.5986, 0.3175], ["C", "1a", 0.6641, 0.5879, 0.9467], ["C", "1a", 0.7314, 0.1038, 0.9275], ["C", "1a", 0.7471, 0.6824, 0.4733], ["C", "1a", 0.7297, 0.9829, 0.0564], ["C", "1a", 0.7321, 0.8216, 0.8438], ["C", "1a", 0.7792, 0.6534, 0.3563], ["C", "1a", 0.8204, 0.1969, 0.9486], ["C", "1a", 0.8169, 1.0023, 0.1569], ["C", "1a", 0.8515, 0.531, 0.946], ["C", "1a", 0.8736, 0.1342, 0.0906], ["C", "1a", 0.8884, 0.728, 0.5238], ["C", "1a", 0.9093, 0.2929, 0.5983], ["C", "1a", 0.9168, 0.7629, 0.8382], ["C", "1a", 0.9784, 0.6177, 0.8905], ["O", "1a", 0.1767, 0.4963, 0.444], ["O", "1a", 0.2386, 0.7853, 0.7138], ["S", "1a", 0.0725, 0.8764, 0.7457], ["S", "1a", 0.3418, 0.4943, 0.3516]], "relaxed_in": "r²SCAN+rVV10", "starting_structure": "a measured one from the Crystallography Open Database"}, "values": {"sites": {"Sn": {"isomer_shift_mm_per_s": 1.16, "quadrupole_splitting_mm_per_s": -1.16, "Vzz_1e21_V_per_m2": 12.6, "asymmetry": 0.83, "Vzz_axis": "towards a neighbouring C"}}}, "ground_state": {"method": "r²SCAN+rVV10", "program": "dft", "energy_above_hull_meV_per_atom": 241, "magnetic_order": "none"}, "notes_on_the_results": {"notes": ["By Löwdin's projections, Sn's valence shell holds 1.03 s and 1.87 p electrons, of which the p orbital along the axis of Vzz holds 0.59 electrons, and the two across it 0.64 each on average. These counts move charge from anions to cations, so they compare only between sites with like neighbours, and to about 0.03 electron. In our tests an imbalance of under 0.2 electron followed the gradient poorly. In a few test crystals an s electron was worth about +3.6 mm/s of shift, and a p electron −0.4."]}, "run_times": {"this_property": ["r²SCAN+rVV10 single point with electric field gradients (79 atoms, 60 k-points): 2.2 min on 16 vCPUs (Intel Xeon).", "r²SCAN+rVV10 single point (79 atoms, 60 k-points): 96 s on 16 vCPUs (AMD EPYC).", "Together these used 62 vCPU-minutes."]}}